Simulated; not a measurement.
{"formula": "CaPt2Zn5", "space_group": "Immm", "property": "Bader charges", "method": {"name": "r²SCAN, with Bader's analysis of the density", "program": "our DFT code", "known_error": "In our tests on over 100 crystals, our DFT code's and VASP's mean charges of an element differed by 0.01 e in the median, and by about 0.3 e at most, in perchlorates, where our DFT code's match a calculation with all the electrons."}, "notes": ["Sites are numbered by element in the order of the structure's list, and are given only where an element's atoms differ by 0.05 e or more.", "A Bader charge is not an oxidation state: in a salt it's usually smaller, and in an alloy it also counts how the atoms share the space.", "Our own script averages the atoms' charges, and gives any maximum of the density on a bond between two like atoms of a non-metal or metalloid to those atoms.", "Electrons between the atoms, as in an electride, count as an atom's unless the density has a maximum there.", "The values leave out spin–orbit coupling."], "values": {"mean_charges_e": {"Ca": 1.44, "Pt": -1.32, "Zn": 0.24}, "charges_of_unlike_sites_e": {"Zn1": 0.2, "Zn2": 0.25}, "mean_basin_volumes_Å3": {"Ca": 14.2, "Pt": 25.0, "Zn": 15.4}}, "structure": {"cell": {"a": 3.893, "b": 7.413, "c": 9.779}, "sites": [["Ca", "2a", 0, 0, 0], ["Pt", "4j", 0.5, 0, 0.2456], ["Zn", "2d", 0.5, 0, 0.5], ["Zn", "8l", 0, 0.1869, 0.3534]], "relaxed_in": "r²SCAN", "starting_structure": "a calculated one from the Alexandria database"}, "ground_state": {"method": "r²SCAN", "program": "our DFT code", "energy_above_hull_meV_per_atom": 77, "magnetic_order": "none"}, "run_times": {"this_property": ["Our DFT code, r²SCAN single point with Bader charges (8 atoms, 640 k-points): 31 s on 4 vCPUs (AMD EPYC)."]}}